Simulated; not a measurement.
{"formula": "HoAgSe2", "space_group": "P2_12_12_1", "property": "large polarons", "method": {"name": "r²SCAN, by Fröhlich's model and Feynman's solution of it, from the band masses, the Born charges and the vibrations at Γ", "program": "our DFT code", "known_error": "In our tests on six simple semiconductors and halides, the electrons' coupling lay within 20% of the value that follows from measurements in five (listed by Devreese, arXiv:cond-mat/0004497) and was half of it in CuCl (whose measured phonon we took from memory), and holes, edges of d or f bands and compounds of Pb, Bi or Po weren't tested; none of those tests used our PAW files with 4f in the core."}, "notes": ["Spin–orbit coupling is left out. Where an edge is made of the levels of Se, other than s levels, it can change that carrier's mass severalfold, and the other values change with the mass.", "With 4f held in the core, the band edges are those of the other electrons, and the real crystal may have a 4f level between them.", "Masses are in electron masses, at the polar phonons' energy from each band edge, and α is the Fröhlich coupling. The model leaves out short-range forces, which can trap a carrier whatever its α.", "The remaining notes are on the crystal's structure and ground state.", "A real form can lie above another if it is made at high pressure or temperature. DFT can also misrank two forms, as r²SCAN puts rutile above anatase, and hcp Co above bcc.", "Ho is calculated as trivalent, with its 4f electrons held in the core, so their moment and levels are left out. Its PAW file is pslibrary's, regenerated with an added f projector that was set by agreement with VASP.", "r²SCAN puts Cu's and Ag's filled d levels too high, so such a compound's gap is typically 0.6 to 1.1 eV too narrow, and can close."], "values": {"electron_frohlich_coupling": 1.63, "electron_polaron_binding_meV": 39, "electron_polaron_mass_m_e": 1.3, "hole_frohlich_coupling": 1.31, "hole_polaron_binding_meV": 31, "hole_polaron_mass_m_e": 0.73, "mean_longitudinal_polar_phonon_meV": 23}, "structure": {"cell": {"a": 4.21, "b": 6.806, "c": 13.708}, "sites": [["Ag", "4a", 0.0084, 0.2068, 0.1254], ["Ho", "4a", 0.2267, 0.7071, 0.1279], ["Se", "4a", 0.2272, 0.5879, 0.774], ["Se", "4a", 0.2324, 0.9886, 0.9735]], "relaxed_in": "r²SCAN", "starting_structure": "a calculated one from the Materials Project"}, "ground_state": {"method": "r²SCAN", "program": "our DFT code", "energy_above_hull_meV_per_atom": 8, "magnetic_order_without_4f_moments": "none"}, "notes_on_the_results": {"notes": ["ε∞ is 7.71 and ε₀ is 16.7, and 1/ε∞ − 1/ε₀, as a mean over directions, is 0.0698. The longitudinal polar modes that screen most lie between 20 and 26 meV.", "Electrons, at Γ: the conductivity mass is 0.89, and α uses ⟨√m⟩² = 0.94, over 2 bands. Summed over the polar modes, α is 1.63, and with a mean phonon of 23 meV the length √(ħ/2mω) is 13.2 Å. The polaron is bound by 38.6 meV, and its mass is 1.3. With the band's anisotropy, the coupling is taken to add to the polaron's mass as α = 1.91 would in a round band. The bands' mixing, which is left out, would make the polaron heavier. By direction and band, the masses run from about 0.18 to 2.3 or more, so one mass stands for them only roughly.", "Holes, at Γ: the conductivity mass is 0.57, and α uses ⟨√m⟩² = 0.58. Summed over the polar modes, α is 1.31, and with a mean phonon of 23 meV the length √(ħ/2mω) is 16.8 Å. The polaron is bound by 30.9 meV, and its mass is 0.73.", "The remaining notes are on the crystal's structure and ground state.", "The crystal lies 8 meV per atom above another structure of this formula, one built by analogy with a form of HoAgTe₂, in space group P-42_1m."]}, "run_times": {"this_property": ["Our DFT code, r²SCAN DFPT Γ-point phonons, permittivity and Born charges with their ground state (16 atoms, 48 k-points, 960-point k-mesh for the field's response in a reduced basis): 36 min on 16 vCPUs (Intel Xeon).", "Our DFT code, r²SCAN single point with band energies (16 atoms, 24 k-points, bands at 56 k-points): 25 s on 16 vCPUs (Intel Xeon).", "Together these used 9.8 vCPU-hours."]}}